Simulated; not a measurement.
{"formula": "Sc2RhGe3", "space_group": "Cm", "property": "relaxed structure and formation energy", "method": {"name": "r²SCAN", "program": "dft", "known_error": "On alloys and other crystals with few anions or none in our tests, it missed measured formation enthalpies by 0.05 eV per atom and volumes by 1.5% on average. Its competing phases and elements may have used any of our builds. Put on one zero, their energies agreed within 0.13 meV per atom in nine of ten, but about one magnetic run in fifty ended in another state."}, "notes": ["A learned potential took the relaxation's first steps, and DFT finished it. No distortion of lower symmetry was looked for, except any that an order of spins or orbitals brings, so the crystal may be unstable against one.", "The hull is built from a list of measured and predicted phases of these elements, in the same method. Most of those were relaxed by a learned potential and then loosely by DFT, which in a few left the potential's cell as it was.", "In our tests the cohesive energies of 22 transition metals missed by 0.4 eV per atom on average, and a compound carries its elements' errors in proportion.", "The states at the Fermi level are averaged over about 0.1 eV.", "A label such as Sc1 counts that element's sites, in the structure's order.", "The formation energy is relative to hcp Sc (ferromagnetic in r²SCAN, unlike the real metal; the moments lower that metal by about 40 meV per Sc atom), fcc Rh and diamond Ge.", "Our list of phases has no other structure of this formula, so none was compared."], "structure": {"cell": {"a": 9.869, "b": 4.255, "c": 6.527, "beta": 129.86}, "sites": [["Sc", "2a", 0, 0, 0], ["Sc", "2a", 0.1063, 0, 0.6002], ["Rh", "2a", 0.3761, 0, 0.5654], ["Ge", "2a", 0.3857, 0, 0.1921], ["Ge", "2a", 0.6836, 0, 0.9467], ["Ge", "2a", 0.7254, 0, 0.4101]], "relaxed_in": "r²SCAN", "before_relaxation": {"source": "a calculated one from the Alexandria database", "space_group": "Cm", "cell": {"a": 9.933, "b": 4.282, "c": 6.514, "beta": 129.38}, "sites": [["Sc", "2a", 0, 0, 0], ["Sc", "2a", 0.1057, 0, 0.5994], ["Rh", "2a", 0.3766, 0, 0.5668], ["Ge", "2a", 0.3874, 0, 0.1911], ["Ge", "2a", 0.683, 0, 0.9465], ["Ge", "2a", 0.7258, 0, 0.4109]]}}, "values": {"formation_energy_eV_per_atom": -0.725, "energy_above_hull_meV_per_atom": 102, "cohesive_energy_eV_per_atom": 4.91, "band_gap_eV": 0.0, "states_at_fermi_level_per_eV_per_atom": 0.51, "unenhanced_sommerfeld_coefficient_mJ_per_K2_per_mol_of_atoms": 1.21, "density_g_per_cm3": 6.48, "volume_Å3_per_atom": 17.53, "magnetic_order": "none", "dimensions_of_bonding": 3, "is_polar": true, "nearest_neighbours_Å": {"Rh–Ge": 2.39, "Sc–Rh": 2.81, "Sc–Ge": 2.83}, "neighbours": {"Sc1": "9 Ge at 2.91 to 3.15 Å, 3 Rh (2 at 3.10 and 1 at 3.14 Å) and 4 Sc (1 at 3.34, 1 at 3.38 and 2 at 3.67 Å)", "Sc2": "3 Rh (1 at 2.81 and 2 at 3.01 Å), 8 Ge at 2.83 to 3.11 Å and 4 Sc (1 at 3.34, 1 at 3.38 and 2 at 3.67 Å) [1 more Ge at 3.58 Å]", "Rh": "4 Ge (1 at 2.39, 2 at 2.42 and 1 at 2.50 Å) and 6 Sc at 2.81 to 3.14 Å", "Ge1": "1 Rh at 2.50 Å, 3 Ge (2 at 2.64 and 1 at 2.67 Å) and 6 Sc at 2.98 to 3.15 Å", "Ge2": "1 Rh at 2.39 Å, 3 Ge (2 at 2.64 and 1 at 2.78 Å) and 5 Sc (2 at 2.83, 1 at 2.91 and 2 at 2.96 Å)", "Ge3": "2 Rh at 2.42 Å (123° apart), 2 Ge at 2.67 and 2.78 Å and 6 Sc at 2.97 to 3.11 Å"}, "lowest_mixture_of_other_formulas": [{"formula": "ScRhGe2", "space_group": "Pbam", "share_of_atoms": 0.667, "formation_energy_eV_per_atom": -0.793, "structure_is_from": "Alexandria"}, {"formula": "ScGe", "space_group": "Cmcm", "share_of_atoms": 0.333, "formation_energy_eV_per_atom": -0.895, "structure_is_from": "the Materials Project"}], "energy_above_that_mixture_meV_per_atom": 102}, "notes_on_the_results": {"notes": ["No lower state came from starting with parallel or opposed spins."]}, "run_times": {"relaxation_and_ground_state": ["The learned potential PET-MAD, first guess at the structure, which DFT may not use (6 atoms): 17 s on 4 vCPUs (AMD EPYC).", "r²SCAN single point, 8 runs (6 atoms): from 14 s (288 k-points, light settings) to 45 s (900 k-points) on 4 vCPUs (Intel Xeon), summing to 3.6 min.", "r²SCAN single point, 4 runs (12 atoms, spin-polarised, light settings): from 16 s to 45 s (both of those: 180 k-points) on 16 vCPUs (Intel Xeon), summing to 1.7 min.", "r²SCAN relaxation (6 atoms, 360 k-points, 6 steps): 35 s on 16 vCPUs (Intel Xeon).", "r²SCAN single point with band energies (6 atoms, 450 k-points, bands at 577 k-points): 29 s on 16 vCPUs (Intel Xeon).", "Together these used 60 vCPU-minutes."]}}